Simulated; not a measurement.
{"formula": "LaAlGe", "space_group": "P6_3/mmc", "property": "Bader charges", "method": {"name": "r²SCAN, with Bader's analysis of the density", "program": "our DFT code", "known_error": "In our tests on over 100 crystals, our DFT code's and VASP's mean charges of an element differed by 0.01 e in the median, and by about 0.3 e at most, in perchlorates, where our DFT code's match a calculation with all the electrons."}, "notes": ["A Bader charge is not an oxidation state: in a salt it's usually smaller, and in an alloy it also counts how the atoms share the space.", "Our own script averages the atoms' charges, and gives any maximum of the density on a bond between two like atoms of a non-metal or metalloid to those atoms.", "Electrons between the atoms, as in an electride, count as an atom's unless the density has a maximum there."], "values": {"mean_charges_e": {"La": 1.34, "Al": 0.95, "Ge": -2.29}, "mean_basin_volumes_Å3": {"La": 24.3, "Al": 14.3, "Ge": 32.5}}, "structure": {"cell": {"a": 4.285, "c": 17.881}, "sites": [["La", "2a", 0, 0, 0], ["La", "2b", 0, 0, 0.25], ["Al", "4f", "1/3", "2/3", 0.1291], ["Ge", "4f", "1/3", "2/3", 0.6212]], "relaxed_in": "r²SCAN", "starting_structure": "a calculated one from the Alexandria database"}, "ground_state": {"method": "r²SCAN", "program": "our DFT code", "energy_above_hull_meV_per_atom": 21, "magnetic_order": "none"}, "notes_on_the_results": {"notes": ["The remaining notes are on the crystal's structure and ground state.", "The crystal lies 21 meV per atom above another structure of this formula, a measured one (COD 4343609) in space group I4_1md."]}, "run_times": {"this_property": ["Our DFT code, r²SCAN single point with Bader charges (12 atoms, 432 k-points): 29 s on 4 vCPUs (Intel Xeon)."]}}